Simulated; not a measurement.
{"formula": "Rb4Ge3B6O17", "space_group": "Cc", "property": "relaxed structure and formation energy", "method": {"name": "r²SCAN", "program": "dft", "known_error": "On oxides and halides in our tests, it missed measured formation enthalpies by 0.07 eV per atom and volumes by 1% on average. Its competing phases and elements may have used any of our builds. Put on one zero, their energies agreed within 0.13 meV per atom in nine of ten, but about one magnetic run in fifty ended in another state."}, "notes": ["A learned potential took the relaxation's first steps, and DFT finished it. No distortion of lower symmetry was looked for, except any that an order of spins or orbitals brings, so the crystal may be unstable against one.", "The hull is built from a list of measured and predicted phases of these elements, in the same method. Most of those were relaxed by a learned potential and then loosely by DFT, which in a few left the potential's cell as it was.", "A label such as Rb1 counts that element's sites, in the structure's order.", "The formation energy is relative to bcc Rb, diamond Ge, α-rhombohedral B and O₂ molecules.", "Our list of phases has no other structure of this formula, so none was compared.", "The gap in r²SCAN is typically 20 to 30% too narrow, by our tests."], "values": {"formation_energy_eV_per_atom": -2.335, "energy_above_hull_meV_per_atom": 0, "cohesive_energy_eV_per_atom": 5.67, "band_gap_eV": 4.75, "gap_is_direct": true, "least_direct_gap_eV": 4.75, "density_g_per_cm3": 3.66, "volume_Å3_per_atom": 13.55, "magnetic_order": "none", "dimensions_of_bonding": 3, "is_polar": true, "nearest_neighbours_Å": {"B–O": 1.35, "Ge–O": 1.73, "Rb–O": 2.9}, "neighbours": {"Rb1": "11 O at 2.95 to 3.75 Å [2 more O at 4.14 to 4.17 Å]", "Rb2 and Rb3": "10 O at 2.94 to 3.65 Å [1 more O at 3.83 to 3.88 Å]", "Rb4": "10 O at 2.90 to 3.50 Å [2 more O at 3.78 to 3.87 Å]", "Ge1, Ge2 and Ge3": "4 O at 1.73 to 1.77 Å [GeO₄ tetrahedron, angles 99 to 120°]", "B1, B2, B5 and B6": "4 O at 1.44 to 1.52 Å", "B3 and B4": "3 O at 1.35 to 1.39 Å", "O1, O3 and O7": "1 B at 1.39 to 1.49 Å, 1 Ge at 1.76 to 1.77 Å (B–O–Ge 113 to 121°) and 3 Rb (1 at 2.94 to 3.01 and 2 at 3.43 to 3.65 Å)", "O2, O5, O6, O11, O16 and O17": "1 B at 1.46 to 1.51 Å, 1 Ge at 1.73 to 1.76 Å (B–O–Ge 115 to 125°) and 2 Rb at 2.93 to 3.21 Å", "O4, O9 and O13": "2 B at 1.36 to 1.51 Å (116 to 118° apart) and 2 Rb at 2.90 to 3.16 Å", "O8": "2 Ge at 1.77 Å (127° apart) and 2 Rb at 3.18 and 3.27 Å", "O10": "1 B at 1.39 Å, 1 Ge at 1.76 Å (B–O–Ge 127°) and 3 Rb (1 at 3.04, 1 at 3.38 and 1 at 3.47 Å)", "O12 and O15": "2 B at 1.35 to 1.51 Å (118 to 120° apart) and 3 Rb (2 at 3.06 to 3.22 and 1 at 3.50 to 3.75 Å)", "O14": "2 B at 1.36 and 1.52 Å (120° apart) and 3 Rb (1 at 3.01, 1 at 3.08 and 1 at 3.22 Å)"}, "shortest_distances_of_other_pairs_Å": {"Ge–Ge": 3.16, "Rb–B": 3.25, "Rb–Rb": 3.7, "Rb–Ge": 3.71}, "lowest_mixture_of_other_formulas": [{"formula": "Rb2Ge3B2O10", "space_group": "C2", "share_of_atoms": 0.567, "formation_energy_eV_per_atom": -2.158, "structure_is_by_analogy": true}, {"formula": "Rb2B4O7", "space_group": "P-1", "share_of_atoms": 0.433, "formation_energy_eV_per_atom": -2.558, "structure_is_from": "the Materials Project"}], "energy_above_that_mixture_meV_per_atom": -3}, "measured": ["Measured: volume 13.53 Å³/atom (293 K, diffraction)."], "structure": {"cell": {"a": 11.859, "b": 6.967, "c": 20.259, "beta": 103.81}, "sites": [["Rb", "4a", 0, 0.1672, 0], ["Rb", "4a", 0.0909, 0.2667, 0.1846], ["Rb", "4a", 0.2912, 0.2555, 0.7386], ["Rb", "4a", 0.3025, 0.2418, 0.9224], ["Ge", "4a", 0.1242, 0.2726, 0.3823], ["Ge", "4a", 0.1853, 0.3453, 0.541], ["Ge", "4a", 0.4714, 0.2763, 0.2129], ["B", "4a", 0.0281, 0.0949, 0.8427], ["B", "4a", 0.2906, 0.3164, 0.1003], ["B", "4a", 0.3223, 0.3064, 0.3345], ["B", "4a", 0.3296, 0.025, 0.5858], ["B", "4a", 0.4698, 0.0677, 0.3283], ["B", "4a", 0.4785, 0.2234, 0.0805], ["O", "4a", 0.0428, 0.0549, 0.773], ["O", "4a", 0.0487, 0.2431, 0.531], ["O", "4a", 0.0515, 0.2466, 0.6507], ["O", "4a", 0.0521, 0.292, 0.8634], ["O", "4a", 0.1075, 0.0271, 0.3918], ["O", "4a", 0.1847, 0.4254, 0.0732], ["O", "4a", 0.2066, 0.3589, 0.3264], ["O", "4a", 0.2161, 0.3501, 0.4599], ["O", "4a", 0.2518, 0.1101, 0.094], ["O", "4a", 0.3045, 0.2192, 0.591], ["O", "4a", 0.3314, 0.3612, 0.1745], ["O", "4a", 0.349, 0.1178, 0.3324], ["O", "4a", 0.3798, 0.3508, 0.0642], ["O", "4a", 0.4025, 0.4504, 0.3429], ["O", "4a", 0.4364, 0.0175, 0.0758], ["O", "4a", 0.4695, 0.0543, 0.254], ["O", "4a", 0.4884, 0.1241, 0.8579]], "relaxed_in": "r²SCAN", "before_relaxation": {"source": "a calculated one from the Materials Project", "space_group": "Cc", "cell": {"a": 12.055, "b": 7.075, "c": 20.693, "beta": 104.08}, "sites": [["Rb", "4a", 0, 0.1693, 0], ["Rb", "4a", 0.0914, 0.2686, 0.1857], ["Rb", "4a", 0.2915, 0.2555, 0.7373], ["Rb", "4a", 0.3018, 0.2409, 0.9225], ["Ge", "4a", 0.1225, 0.2717, 0.3826], ["Ge", "4a", 0.1829, 0.3423, 0.5415], ["Ge", "4a", 0.4688, 0.2756, 0.2131], ["B", "4a", 0.0254, 0.0948, 0.8417], ["B", "4a", 0.2903, 0.3183, 0.1], ["B", "4a", 0.3225, 0.3046, 0.3352], ["B", "4a", 0.3273, 0.0209, 0.5854], ["B", "4a", 0.4695, 0.0701, 0.3282], ["B", "4a", 0.4767, 0.2235, 0.082], ["O", "4a", 0.0392, 0.0551, 0.7726], ["O", "4a", 0.0469, 0.2427, 0.5333], ["O", "4a", 0.0488, 0.248, 0.6518], ["O", "4a", 0.0507, 0.2896, 0.8626], ["O", "4a", 0.1044, 0.0271, 0.3903], ["O", "4a", 0.1855, 0.4284, 0.073], ["O", "4a", 0.2078, 0.3564, 0.3289], ["O", "4a", 0.2124, 0.3453, 0.4608], ["O", "4a", 0.2504, 0.1139, 0.0928], ["O", "4a", 0.3016, 0.2136, 0.5904], ["O", "4a", 0.3296, 0.3604, 0.1736], ["O", "4a", 0.3495, 0.1184, 0.3324], ["O", "4a", 0.3795, 0.3513, 0.0651], ["O", "4a", 0.4008, 0.4492, 0.3422], ["O", "4a", 0.434, 0.0193, 0.0766], ["O", "4a", 0.468, 0.0553, 0.2547], ["O", "4a", 0.4888, 0.1206, 0.8577]]}}, "notes_on_the_results": {"notes": ["Through their 4 O, Ge1 and Ge2 each share corners with 1 Ge (Ge–O–Ge 127°) and 3 B. Through its 4 O, Ge3 shares corners with 4 B. Through their 4 O, B1, B2, B5 and B6 each share corners with 2 Ge and 2 B (B–O–B 116 to 120°). Through their 3 O, B3 and B4 each share corners with 1 Ge and 2 B (B–O–B 118 to 120°). That count leaves out Rb.", "The relaxed crystal is itself among the listed phases, one from the Materials Project, and the Materials Project or the COD lists a sample in its space group.", "No moments survive from a start with parallel spins.", "The band gap is direct, at Γ. The valence bands are as high at the zone-boundary point k = (0.5, 0.5, −0.5), to within 0.01 eV. Here k is in the reciprocal axes of the conventional cell."]}, "run_times": {"relaxation_and_ground_state": ["The learned potential PET-MAD, first guess at the structure, which DFT may not use (60 atoms): 28 s on 4 vCPUs (AMD EPYC).", "r²SCAN single point, 2 runs (60 atoms): 25 s (15 k-points, spin-polarised) and 38 s (60 k-points) on 16 vCPUs (AMD EPYC).", "r²SCAN relaxation (60 atoms, 15 k-points, 5 steps): 26 s on 16 vCPUs (AMD EPYC).", "r²SCAN single point with band energies, 2 runs (60 atoms, 15 k-points): 44 s (bands at 35 k-points) and 52 s (bands at 47 k-points) on 16 vCPUs (AMD EPYC).", "Together these used 51 vCPU-minutes."]}}